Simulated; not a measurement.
{"fragment": "N2H4", "formula": "H4N2", "covered_by": "(EtCp)*, 3 in the cell, or 1.8 a nm²", "abbreviations": {"EtCp": "ethylcyclopentadienyl, C7H9"}, "face": "Ru(10-15)", "about": "Part of a network of reactions for the thermal atomic layer deposition of Ru on itself. The slab was cut from the crystal at rev-vdW-DF2's lattice (a = 2.711, c = 4.276 Å), and is 7.2 Å thick, with its lowest 50% of atoms held. It has narrow (0001) terraces, between steps of both close-packed sorts. In rev-vdW-DF2's tests of this slab with Cl, CO and an adatom, a finer k-mesh than the energies' moved an energy of adsorption by up to 0.01 eV (0.6%), a wider cell (where the site was the same) by 0.01 eV (0.6%), and more held layers by 0.13 eV (7.0%), where the percentages are of those energies' mean size.", "method": "Plane-wave PAW DFT in our DFT code. rev-vdW-DF2 made the structures and vibrations, from starts that learned potentials proposed, and r²SCAN+rVV10, optB88-vdW and RPBE are single points on those structures. optB88-vdW is close kin to rev-vdW-DF2, so their agreement shows little. RPBE has no dispersion, so it binds large fragments too weakly, to the slab and to each other. A star marks what is adsorbed. Energies are electronic, with no zero-point energy unless they say so. PET-MAD ran with D3 dispersion. The slab is Ru100, with its lowest 50 atoms held, in a cell of 1.69 nm² by 25 Å, with a dipole correction. Its k-mesh is 2×2 shifted for structures and 2×2 shifted for energies, which are extrapolated from a Gaussian smearing of 0.2 eV. Each energy had a search for lower electronic states. rev-vdW-DF2's also tested for a magnet, and the other methods have spin only where it found one. In a bond or a structure the slab's atoms are marked (s) and the layer's (l), and z is from the slab's highest atom under the layer alone. Atoms count as bonded within 1.22 times the sum of their covalent radii plus 0.1 Å, and hollows of different stacking aren't told apart. Wavenumbers are with the slab held still, so by the reduced mass the stretch of a bond to one of its atoms is too low, by up to about half where that atom is much the lighter. The layer is held still too, so the stretch of a heavy atom's bond to one of its light atoms can be several times too low. The layer's copies are spectators, and whatever the equation names is added to them. Every structure has that same count, which stay whole on the slab but are arranged anew, and its energy is taken against the layer alone, as its own search arranged it, which needn't be the lowest way. What is added can squeeze the spectators into the rest of a small cell, which can cost more than on a wide face at this coverage. Only a metal atom that is added, bare or in a complex, may bond to spectators, and not if one of its ligands is their like. Any other bond to one counts as another species, and so as another step. Whether such a layer would form, or last at a process's temperature, isn't tested here.", "the_layer_alone_in_rev-vdW-DF2": {"copies_by_their_bonds": {"C to 1 Ru (×4)": 2, "C to 1 Ru (×5)": 1}}, "known_errors": ["Against 9 binding energies of H, O and small molecules on Ru, Rh and Ir, derived from measurements, the mean absolute error was 0.33 eV (29% of the mean size) in rev-vdW-DF2, 0.49 (43%) in r²SCAN+rVV10, 0.33 (29%) in optB88-vdW and 0.29 (25%) in RPBE. In rev-vdW-DF2, all of them were too strong. RPBE's error is mostly that of NH₃ and two alkanes, which it binds too weakly or not at all. In rev-vdW-DF2, 7 differences between them of over 0.2 eV (0.61 on average) were 25% off, and 100% had the right sign. So rev-vdW-DF2 missed our pass mark (0.2 eV and 25%, with differences under 50% off and 85% right in sign). Trends between faces are barely tested. No measured case had a halogen, a precursor or a large ligand, or was on Mo or a compound.", "That check is of clean faces. Among spectators only two values were checked, water's binding among O on Ru and CO's barrier to burning among O on Rh (with 0.44 of a layer, against the measured 0.5), and the mean absolute error was 0.18 eV (20% of the mean size) in rev-vdW-DF2, 0.33 (37%) in r²SCAN+rVV10, 0.18 (21%) in optB88-vdW and 0.27 (30%) in RPBE. These are too few for a pass.", "A lower arrangement may exist. A fragment that is no step's reactant has seldom had such a start.", "Of 161 random states and tops on covered faces, a search twice as long from another seed found one lower by over 0.1 eV for 29 (18%), by 1.12 eV at most, and only a higher one for 25. It found one for 1 of the 2 that had none.", "In 14 random cases with no spin in the narrower cells, VASP's r²SCAN+rVV10 gave the saddles' heights over their two ends within 0.008 eV of this program's on average (1.0% of their mean size), and 0.04 eV at worst."], "search": "The learned potential PET-MAD relaxed 66 starts, and then 32 changes to the lowest. Another learned potential relaxed the lowest again. DFT relaxed 4 of the proposed structures.", "reaction": "N2H4(g) → N2H4*", "its_energy_eV": {"covered": {"rev-vdW-DF2": -1.47, "r²SCAN+rVV10": -1.58, "optB88-vdW": -1.5, "RPBE": -0.48, "range": "1.10 eV, 87% of their mean size (0.11 eV without RPBE)", "signs": "agree"}, "clean": {"rev-vdW-DF2": -2.04, "r²SCAN+rVV10": -2.25, "optB88-vdW": -2.0, "RPBE": -1.19}}, "rise_from_the_clean_face_eV": {"rev-vdW-DF2": 0.58, "r²SCAN+rVV10": 0.67, "optB88-vdW": 0.5, "RPBE": 0.71, "range": "0.21 eV, 34% of their mean size (0.17 eV without RPBE)", "signs": "agree"}, "in_rev-vdW-DF2": {"bonded": "N to 1 Ru (×2)", "bonded_on_the_clean_face": "N to 1 Ru (×2)", "bonds_to_the_slab_Å": {"N1–Ru(s)": [2.23], "N4–Ru(s)": [2.23]}, "own_bonds_Å": {"N1–H2": 1.02, "N1–H3": 1.03, "N1–N4": 1.46, "N4–H5": 1.04, "N4–H6": 1.03}, "bader_charge_e": 0.11, "bader_charges_e": {"N1": -0.69, "H2": 0.38, "H3": 0.37, "N4": -0.7, "H5": 0.39, "H6": 0.36}, "work_function_eV": {"the_layer_alone": 3.8, "with_it": 3.39}, "wavenumbers_cm-1": "58 160 168 278 343 461 539 875 1030 1057 1171 1326 1527 1555 3028 3259 3297 3402", "to_the_nearest_spectators_Å": ["H6–H(l) 2.63", "H3–H(l) 2.87", "N1–H(l) 3.10"], "structure_Å": "N1 0.00 0.00 1.95; H2 0.69 0.35 2.62; H3 -0.95 0.11 2.33; N4 0.31 -1.41 1.69; H5 -0.51 -1.79 1.16; H6 0.42 -1.93 2.57; Ru(s) 0.44 0.99 0.00; Ru(s) 1.77 -1.40 0.01; H(l) 0.03 -4.44 3.27; H(l) -3.80 0.30 2.10; H(l) -0.04 3.06 2.48"}, "notes": ["Some of the clean face's values are from a cell of another width."], "run_times": ["a search for a fragment's layers with the learned potential PET-MAD (260 atoms): 8,901 s on 16 vCPUs (AMD EPYC).", "anneals by molecular dynamics, and relaxations with a learned potential, and not DFT (148 atoms): 145 s on one shared H100.", "relaxations with a learned potential, and not DFT, 2 runs (148 to 154 atoms): 2 s each on one shared H100.", "rev-vdW-DF2 relaxation of a slab in our DFT code, 8 runs (148 to 154 atoms): 426 to 940 s each on 16 vCPUs (AMD EPYC, Intel Xeon).", "rev-vdW-DF2 single point on a slab in our DFT code, with a search for lower electronic states, 4 runs (148 to 154 atoms): 83 to 1,580 s each on 16 vCPUs (AMD EPYC, Intel Xeon).", "a search for a fragment's poses with the learned potential PET-MAD (106 atoms): 258 s on 16 vCPUs (AMD EPYC).", "a search for a fragment's poses among spectators with the learned potential PET-MAD (154 atoms): 907 s on 16 vCPUs (AMD EPYC).", "r²SCAN+rVV10 single point on a slab in our DFT code, with a search for lower electronic states, 2 runs (148 to 154 atoms): 299 to 333 s each on 16 vCPUs (AMD EPYC).", "optB88-vdW single point on a slab in our DFT code, with a search for lower electronic states, 2 runs (148 to 154 atoms): 113 to 184 s each on 16 vCPUs (AMD EPYC, Intel Xeon).", "RPBE single point on a slab in our DFT code, with a search for lower electronic states, 2 runs (148 to 154 atoms): 199 to 281 s each on 16 vCPUs (Intel Xeon).", "rev-vdW-DF2 force constants of an adsorbate by finite differences in our DFT code (154 atoms): 1,554 s on 16 vCPUs (AMD EPYC)."]}